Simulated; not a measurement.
{"formula": "BaGaSbS4", "space_group": "P2_1/m", "property": "infrared spectrum", "method": {"name": "r²SCAN+rVV10, from the harmonic vibrations at Γ and the Born charges, with the response to a field in r²SCAN", "program": "dft", "known_error": "In our tests of r²SCAN on 200 measured infrared and Raman lines of 41 crystals, half of the frequencies were within 1.6% and nine in ten within 7%, soft ones worst, but no intensity was compared with a measurement."}, "notes": ["By symmetry, the optical modes are 13Ag + 8Bg, seen in Raman spectra alone; and 7Au + 11Bu, seen in infrared spectra alone.", "Only a few kinds of bond are examined in naming a mode's motion, so it may also stretch others.", "The lines are at their harmonic, transverse frequencies. Stability away from Γ wasn't calculated. Intensities are areas, averaged over directions and for a mole of the formula as it's written. A relative one has the largest as 100, and is null where symmetry forbids the line. Brackets give the direction of the field that is absorbed. Only the main shares of the kinetic energy are given.", "The values leave out spin–orbit coupling.", "The remaining notes are on the crystal's structure and ground state.", "The gap in r²SCAN+rVV10 is typically 20 to 30% too narrow, by our tests."], "caution": "Some of these results are doubtful; see the notes after them.", "structure": {"cell": {"a": 7.023, "b": 6.743, "c": 8.337, "beta": 107.85}, "sites": [["Ba", "2e", 0.2403, 0.25, 0.4664], ["Ga", "2e", 0.7606, 0.25, 0.816], ["Sb", "2e", 0.275, 0.25, 0.0073], ["S", "2e", 0.884, 0.25, 0.603], ["S", "2e", 0.9622, 0.25, 0.0889], ["S", "4f", 0.46, 0.0084, 0.222]], "relaxed_in": "r²SCAN+rVV10", "starting_structure": "a calculated one from the Alexandria database"}, "values": {"infrared_active_lines": 18, "strongest_line_cm-1": 273, "its_intensity_km_per_mol": 431, "total_intensity_km_per_mol": 2490, "highest_polar_longitudinal_frequency_cm-1": 419, "lines": [{"frequency_cm-1": 41, "symmetry": "Bg", "relative_intensity": null, "raman_active": true, "kinetic_energy": "Ba 38%, Sb 36%, S 19%"}, {"frequency_cm-1": 44, "symmetry": "Au (∥ b)", "relative_intensity": 17, "raman_active": false, "kinetic_energy": "Ba 61%, S 25%"}, {"frequency_cm-1": 57, "symmetry": "Au (∥ b)", "relative_intensity": 17, "raman_active": false, "kinetic_energy": "S 90%", "motion": "turns GaS₄ groups"}, {"frequency_cm-1": 57, "symmetry": "Bg", "relative_intensity": null, "raman_active": true, "kinetic_energy": "Ba 51%, Ga 20%, Sb 17%"}, {"frequency_cm-1": 67, "symmetry": "Bu (⊥ b)", "relative_intensity": 0, "raman_active": false, "kinetic_energy": "Ba 43%, Sb 37%, S 20%"}, {"frequency_cm-1": 68, "symmetry": "Ag", "relative_intensity": null, "raman_active": true, "kinetic_energy": "Ba 80%"}, {"frequency_cm-1": 73, "symmetry": "Ag", "relative_intensity": null, "raman_active": true, "kinetic_energy": "Sb 40%, Ba 30%, S 19%"}, {"frequency_cm-1": 79, "symmetry": "Ag", "relative_intensity": null, "raman_active": true, "kinetic_energy": "Sb 45%, Ba 31%, S 15%"}, {"frequency_cm-1": 87, "symmetry": "Au (∥ b)", "relative_intensity": 8, "raman_active": false, "kinetic_energy": "S 68%, Sb 25%", "motion": "turns GaS₄ groups"}, {"frequency_cm-1": 88, "symmetry": "Ag", "relative_intensity": null, "raman_active": true, "kinetic_energy": "Ba 32%, Sb 31%, S 26%"}, {"frequency_cm-1": 91, "symmetry": "Bu (⊥ b)", "relative_intensity": 31, "raman_active": false, "kinetic_energy": "S 53%, Ba 31%"}, {"frequency_cm-1": 94, "symmetry": "Bg", "relative_intensity": null, "raman_active": true, "kinetic_energy": "S 73%, Sb 20%"}, {"frequency_cm-1": 95, "symmetry": "Ag", "relative_intensity": null, "raman_active": true, "kinetic_energy": "S 63%, Ga 24%"}, {"frequency_cm-1": 112, "symmetry": "Bg", "relative_intensity": null, "raman_active": true, "kinetic_energy": "S 63%, Ga 20%"}, {"frequency_cm-1": 113, "symmetry": "Bu (⊥ b)", "relative_intensity": 15, "raman_active": false, "kinetic_energy": "Ba 48%, Sb 33%, S 17%"}, {"frequency_cm-1": 117, "symmetry": "Au (∥ b)", "relative_intensity": 2, "raman_active": false, "kinetic_energy": "S 66%, Ga 19%", "motion": "bends GaS₄ groups"}, {"frequency_cm-1": 121, "symmetry": "Bu (⊥ b)", "relative_intensity": 20, "raman_active": false, "kinetic_energy": "S 33%, Ga 30%, Sb 24%"}, {"frequency_cm-1": 123, "symmetry": "Ag", "relative_intensity": null, "raman_active": true, "kinetic_energy": "S 50%, Sb 24%, Ga 19%"}, {"frequency_cm-1": 138, "symmetry": "Bg", "relative_intensity": null, "raman_active": true, "kinetic_energy": "S 98%", "motion": "bends GaS₄ groups"}, {"frequency_cm-1": 139, "symmetry": "Ag", "relative_intensity": null, "raman_active": true, "kinetic_energy": "Ga 49%, S 32%"}, {"frequency_cm-1": 152, "symmetry": "Bu (⊥ b)", "relative_intensity": 17, "raman_active": false, "kinetic_energy": "S 45%, Ga 38%"}, {"frequency_cm-1": 159, "symmetry": "Au (∥ b)", "relative_intensity": 25, "raman_active": false, "kinetic_energy": "S 66%, Ga 30%", "motion": "bends GaS₄ groups"}, {"frequency_cm-1": 175, "symmetry": "Bu (⊥ b)", "relative_intensity": 9, "raman_active": false, "kinetic_energy": "S 73%, Ga 23%", "motion": "bends GaS₄ groups"}, {"frequency_cm-1": 178, "symmetry": "Bg", "relative_intensity": null, "raman_active": true, "kinetic_energy": "S 78%, Ga 15%", "motion": "bends GaS₄ groups"}, {"frequency_cm-1": 190, "symmetry": "Ag", "relative_intensity": null, "raman_active": true, "kinetic_energy": "S 80%", "motion": "bends GaS₄ groups"}, {"frequency_cm-1": 273, "symmetry": "Bu (⊥ b)", "relative_intensity": 100, "raman_active": false, "kinetic_energy": "S 79%, Sb 17%", "motion": "stretches Sb–S"}, {"frequency_cm-1": 276, "symmetry": "Au (∥ b)", "relative_intensity": 87, "raman_active": false, "kinetic_energy": "S 85%", "motion": "stretches Sb–S"}, {"frequency_cm-1": 280, "symmetry": "Ag", "relative_intensity": null, "raman_active": true, "kinetic_energy": "S 83%", "motion": "stretches Sb–S"}, {"frequency_cm-1": 288, "symmetry": "Bg", "relative_intensity": null, "raman_active": true, "kinetic_energy": "S 86%", "motion": "stretches Sb–S"}, {"frequency_cm-1": 308, "symmetry": "Bg", "relative_intensity": null, "raman_active": true, "kinetic_energy": "S 71%, Ga 29%", "motion": "stretches Ga–S antisymmetrically"}, {"frequency_cm-1": 308, "symmetry": "Au (∥ b)", "relative_intensity": 75, "raman_active": false, "kinetic_energy": "S 72%, Ga 28%", "motion": "stretches Ga–S antisymmetrically"}, {"frequency_cm-1": 323, "symmetry": "Ag", "relative_intensity": null, "raman_active": true, "kinetic_energy": "S 87%"}, {"frequency_cm-1": 334, "symmetry": "Bu (⊥ b)", "relative_intensity": 19, "raman_active": false, "kinetic_energy": "S 83%"}, {"frequency_cm-1": 348, "symmetry": "Ag", "relative_intensity": null, "raman_active": true, "kinetic_energy": "S 74%, Ga 21%", "motion": "stretches Ga–S antisymmetrically"}, {"frequency_cm-1": 350, "symmetry": "Bu (⊥ b)", "relative_intensity": 43, "raman_active": false, "kinetic_energy": "S 80%, Ga 18%", "motion": "stretches Ga–S antisymmetrically"}, {"frequency_cm-1": 367, "symmetry": "Ag", "relative_intensity": null, "raman_active": true, "kinetic_energy": "S 88%", "motion": "stretches Ga–S"}, {"frequency_cm-1": 375, "symmetry": "Bu (⊥ b)", "relative_intensity": 27, "raman_active": false, "kinetic_energy": "S 86%", "motion": "stretches Ga–S"}, {"frequency_cm-1": 393, "symmetry": "Bu (⊥ b)", "relative_intensity": 65, "raman_active": false, "kinetic_energy": "S 76%, Ga 24%", "motion": "stretches Ga–S antisymmetrically"}, {"frequency_cm-1": 400, "symmetry": "Ag", "relative_intensity": null, "raman_active": true, "kinetic_energy": "S 75%, Ga 25%", "motion": "stretches Ga–S antisymmetrically"}]}, "ground_state": {"method": "r²SCAN+rVV10", "program": "dft", "energy_above_hull_meV_per_atom": 82, "magnetic_order": "none"}, "notes_on_the_results": {"notes": ["The second strongest line, at 276 cm⁻¹, is 87% as strong as the strongest, so a small error could make them change places.", "The Born charges, as means over directions and each element's atoms, are 2.94 for Ba, 2.42 for Ga, 3.04 for Sb and −2.10 for S. A line's dipole needn't follow from the mean Born charges, since their principal values run from 2.23 to 3.46 for Sb and from −3.32 to −1.33 for S."]}, "run_times": {"this_property": ["r²SCAN+rVV10 finite-difference Γ-point phonons with their ground state (14 atoms, 40 k-points): 2.9 min on 16 vCPUs (Intel Xeon).", "r²SCAN DFPT permittivity and Born charges with their ground state (14 atoms, 40 k-points, further k-points of its own for the field's response): 89 s on 16 vCPUs (Intel Xeon).", "Together these used 69 vCPU-minutes."]}}